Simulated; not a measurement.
{"formula": "LaBiSe", "space_group": "I4/mmm", "property": "orbital make-up of the electronic states", "method": {"name": "r²SCAN+rVV10, with Löwdin's projections of the states", "program": "our DFT code", "known_error": "In our tests on 61 crystals, our DFT code and VASP agreed within 0.05 eV on a centre and 1 point on a share nine times in ten, but another choice of orbitals often changes a share by 10 to 60% of itself, and typically moves a centre by 0.1 eV, or by 0.3 for an early metal's d and 0.7 for a metal's p."}, "notes": ["Our DFT code projects the states on free atoms' orbitals, made orthogonal by Löwdin's method, and our own script averages over energy, so counts and shares are approximate.", "A shell's centre is the mean energy of the middle 80% of its filled states, over all its element's atoms, and its marks are the means around their 10% and 90% points. Its count includes its share of the bonds, so a formally empty shell has one too.", "Energies are from the Fermi level, and states are counted down to −12 eV, or −17 for La 5d, Bi 6s, Bi 6p and Se 4p. A shell may have gaps between its marks, so its centre is a mean and needn't be a level. Weight in a distant band can pull a mark far out, and the centre too.", "Densities of states are of both spins, and are converged to about 5%, except beside narrow peaks and in dips. Those at the Fermi level are averaged over about 0.1 eV, so beside a steep edge they take in its tail.", "The rest of the states lies in shells that aren't named, such as most elements' outer s, or in no orbital, as between the atoms. Most metals' empty p shells aren't projected on, so their neighbours' counts and shares take in part of that weight.", "The d shell of La is wide enough to take in part of the neighbours' states, so its weight in the filled states and at the Fermi level can be too high.", "The f shell of La is empty in the free atom, so its count is mixed in from other states, and its weight in the filled states and at the Fermi level depends much on the projection.", "These states are calculated without spin–orbit coupling, which would split Bi 6p and Se 4p."], "caution": "Some of these results are doubtful; see the notes after them.", "values": {"filled_shells": {"La 5d": {"electrons_per_atom": 1.8, "centre_eV": null, "lower_mark_eV": null, "upper_mark_eV": -0.9}, "La 4f": {"electrons_per_atom": 0.2, "centre_eV": -1.89, "lower_mark_eV": -3.4, "upper_mark_eV": -0.6}, "Bi 6s": {"electrons_per_atom": 1.7, "centre_eV": -10.77, "lower_mark_eV": -12.7, "upper_mark_eV": -6.2}, "Bi 6p": {"electrons_per_atom": 3.3, "centre_eV": -2.51, "lower_mark_eV": null, "upper_mark_eV": -0.7}, "Se 4p": {"electrons_per_atom": 4.6, "centre_eV": -2.97, "lower_mark_eV": -4.0, "upper_mark_eV": -1.7}}, "states_at_the_fermi_level_per_eV_per_atom": 0.086, "mean_states_per_eV_per_atom_in_ranges_from_the_fermi_level": {"−1.5 to 0 eV": 0.44, "−0.3 to 0 eV": 0.067, "0 to 0.3 eV": 0.055, "0 to 1.5 eV": 0.21}, "shares_at_the_fermi_level_percent": {"Bi 6p": 49, "La 5d": 35, "Bi 6s": 6, "La 4f": 4, "Se 4p": 3, "the rest": 3}, "states_at_the_fermi_level_per_eV_per_atom_of_its_element": {"La 5d": 0.09, "La 4f": 0.011, "Bi 6s": 0.016, "Bi 6p": 0.12, "Se 4p": 0.008}}, "structure": {"cell": {"a": 4.348, "c": 18.645}, "sites": [["La", "4e", 0, 0, 0.1523], ["Bi", "4c", 0, 0.5, 0], ["Se", "4e", 0, 0, 0.3147]], "relaxed_in": "r²SCAN+rVV10", "starting_structure": "a calculated one from the Alexandria database"}, "ground_state": {"method": "r²SCAN+rVV10", "program": "our DFT code", "energy_above_hull_meV_per_atom": 19, "magnetic_order": "none"}, "notes_on_the_results": {"notes": ["Part of La 5d lies far down, among the s bands, which pull its lower mark down to −10.0 eV, and can pull its centre too, which comes out at −3.18 eV, so neither is given as a value.", "Part of Bi 6p lies far down, among the s bands, which pull its lower mark down to −6.6 eV, so that isn't given as a value.", "Averaged over about 0.1 eV, the curve that gives the ranges' means has 0.013 at its own Fermi level, so the figures at the Fermi level depend much on how the states are smeared and sampled.", "Within 1.5 eV of the Fermi level the density of states, per eV and atom and averaged over about 0.1 eV, is highest (0.70) at −1.45 eV. Within 1.5 eV of the Fermi level it is lowest (0.013) at the Fermi level.", "The remaining notes are on the crystal's structure and ground state.", "The crystal lies 19 meV per atom above another structure of this formula, one from OQMD in space group P4/nmm.", "Spin–orbit coupling takes the ground state's density of states at the Fermi level from 0.09 to 0.13 per eV per atom."]}, "run_times": {"this_property": ["Our DFT code, r²SCAN+rVV10 single point with density of states (6 atoms, 7×7×7 k-mesh, 16×16×16 k-mesh for the density of states): 13 s on 16 vCPUs (AMD EPYC)."]}}